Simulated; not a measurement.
{"formula": "Sr(VO)2(PO4)2·4H2O", "space_group": "Cc", "property": "effective masses", "method": {"name": "r²SCAN+U without spin–orbit coupling or phonons, as the bare bands' conductivity masses, averaged over each edge's carriers at 300 K", "program": "The DFT code and BoltzTraP2 26.3.1"}, "notes": ["A carrier's mass is the harmonic mean over directions.", "The distance to the next band is the least at one k-point, among the states within 0.1 eV of the edge.", "A density-of-states mass is that of one band with both spins which would hold as many carriers.", "The moments are held in their order, which a real crystal may have lost at 300 K. Another order, even of nearly the same energy, can halve or double a heavy mass.", "Values are capped at 50 mₑ. A heavier mass is only rough, and the interpolation's noise can make it far too light.", "These masses can depend strongly on the U, and with the same U two codes differed by a quarter in one of our tests. Real carriers in such a crystal may hop as small polarons, which are left out.", "Coordinates of k are in the reciprocal axes of the conventional cell.", "The remaining notes are on the crystal's structure and ground state.", "r²SCAN+U can choose the wrong magnetic order, or give one to a crystal that really has none.", "A U can give moments to a compound with one d electron that really has none, as it does the metal SrVO₃, and VO₂, whose ions really pair."], "caution": "Some of these results are doubtful; see the notes after them.", "values": {"electron_mass_mₑ": 11, "electron_masses_by_direction_mₑ": {"along a": 7.2, "along b": 7.7, "normal to the ab plane": "over 50"}, "electron_density_of_states_mass_mₑ": 7.2, "effective_density_of_conduction_states_at_300_K_per_cm3": 4.9e+20, "conduction_bottom_at": "zone-boundary point k = (0, 1, 0)", "distance_to_the_next_conduction_band_of_its_spin_eV": 0.0, "distance_to_the_conduction_bottom_of_the_other_spin_eV": 0.74, "hole_mass_mₑ": 4.9, "hole_masses_by_direction_mₑ": {"along b": 3.3, "along a": 3.4, "normal to the ab plane": "over 50"}, "hole_density_of_states_mass_mₑ": 4.5, "effective_density_of_valence_states_at_300_K_per_cm3": 2.4e+20, "valence_top_at": "Γ", "distance_to_the_next_valence_band_of_its_spin_eV": 0.0, "distance_to_the_valence_top_of_the_other_spin_eV": 1.43}, "structure": {"cell": {"a": 9.015, "b": 8.996, "c": 12.818, "beta": 100.48}, "sites": [["Sr", "4a", 0.0067, 0.1902, 0.0009], ["V", "4a", 0.1226, 0.1098, 0.7044], ["V", "4a", 0.1484, 0.3853, 0.2925], ["H", "4a", 0.0575, 0.144, 0.4488], ["H", "4a", 0.2254, 0.5014, 0.5004], ["H", "4a", 0.2049, 0.0682, 0.5059], ["H", "4a", 0.1967, 0.3403, 0.5409], ["H", "4a", 0.3415, 0.288, 0.0595], ["H", "4a", 0.2966, 0.3166, 0.9345], ["H", "4a", 0.4176, 0.0039, 0.4323], ["H", "4a", 0.4327, 0.0248, 0.0549], ["P", "4a", 0.386, 0.1403, 0.2455], ["P", "4a", 0.3864, 0.3598, 0.7478], ["O", "4a", -0.002, 0.4619, 0.8169], ["O", "4a", 0.0044, 0.2287, 0.3264], ["O", "4a", 0.0992, 0.0874, 0.5135], ["O", "4a", 0.111, 0.3689, 0.1663], ["O", "4a", 0.1381, 0.1164, 0.8306], ["O", "4a", 0.2136, 0.3957, 0.4786], ["O", "4a", 0.2591, 0.315, 1.0008], ["O", "4a", 0.2588, 0.0533, 0.1765], ["O", "4a", 0.277, 0.2558, 0.6757], ["O", "4a", 0.3053, 0.4561, 0.8186], ["O", "4a", 0.3243, 0.2442, 0.323], ["O", "4a", 0.3886, 0.0404, 0.4977], ["O", "4a", 0.4599, 0.4544, 0.6705], ["O", "4a", 0.4655, 0.2278, 0.167]], "relaxed_in": "r²SCAN+U (U = 1 eV on V)", "starting_structure": "a measured one from the Crystallography Open Database"}, "ground_state": {"method": "r²SCAN+U", "program": "dft", "energy_above_hull_meV_per_atom": 0, "magnetic_order": "ferromagnetic", "kind_of_order_is_decided_in_this_method": false}, "notes_on_the_results": {"notes": ["Electrons, whose edge lies at the zone-boundary point k = (0, 1, 0): 7.22 mₑ along a, 7.65 along b and 75 normal to the ab plane, with a harmonic mean of 10.6. Their density-of-states mass, that of one band with both spins which would hold as many carriers as all their valleys do, is 7.24 mₑ. At the edge's own wavevector, the next band of its spin lies 0.01 eV higher. Among the states within 0.1 eV of the edge, that vertical distance falls to zero. The other spin's edge lies about 0.74 eV higher.", "Holes, whose edge lies at Γ: 3.26 mₑ along b, 3.37 along a and 260 normal to the ab plane, with a harmonic mean of 4.94. Their density-of-states mass, that of one band with both spins which would hold as many carriers as all their valleys do, is 4.48 mₑ. At the edge's own wavevector, the next band of its spin lies 0.01 eV lower. Among the states within 0.1 eV of the edge, that vertical distance falls to zero. The other spin's edge lies about 1.43 eV lower.", "The gap of these bands, 2.11 eV, is well under HSE06's, 3.80, but HSE06 can overstate the gaps of such compounds, so either may be the nearer.", "The remaining notes are on the crystal's structure and ground state.", "The magnetic order is undecided, since the lowest states are too close to rank with confidence.", "The gap depends on the order: in r²SCAN+U and on the same k-points, another state, with opposed spins and no net moment, has a gap that is 0.23 eV wider."], "on_the_method": {"known_error": "We have no test on magnets or on bands as narrow as its electrons' and holes', whose masses depend strongly on the functional and the U, and whose real carriers often hop as small polarons."}}, "run_times": {"this_property": ["r²SCAN+U single point with band energies, 4 runs (54 atoms, 72 k-points, spin-polarised): from 2.2 min (bands at 39 k-points) to 8.3 min (bands at 320 k-points) on 16 vCPUs, summing to 24 min.", "BoltzTraP2, band interpolation and Boltzmann transport (54 atoms, 12 bands, 255 irreducible k-points): 6 s on 4 vCPUs (AMD EPYC).", "Together these used 6.3 vCPU-hours."]}}